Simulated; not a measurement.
{"formula": "LiBS2O8", "space_group": "Pc", "property": "spontaneous polarisation and its reversal", "method": {"name": "r²SCAN, with a search for a non-polar structure from which the Berry phase could be followed, at 0 K", "program": "The DFT code, with our own scripts for that search", "known_error": "The error of these figures isn't known, since our tests against measurement counted no such run."}, "notes": ["Of four far references that were found, DFT was given only the nearest two.", "References were sought only in the crystal's primitive cell. An antipolar order that needs a larger cell wasn't tried, and could lie far lower, even below the crystal.", "The remaining notes are on the crystal's structure and ground state.", "The gap in r²SCAN is typically 20 to 30% too narrow, by our tests."], "caution": "Some of these results are doubtful; see the notes after them.", "values": {"spontaneous_polarisation_μC_per_cm2": null, "switching_barrier_upper_bound_meV_per_atom": null, "polar_well_depth_upper_bound_meV_per_atom": null, "ideal_switching_field_upper_bound_MV_per_cm": null}, "structure": {"cell": {"a": 7.663, "b": 9.401, "c": 8.484, "beta": 92.72}, "sites": [["Li", "2a", 0, 0.1244, 0], ["Li", "2a", 0.4849, 0.3319, 0.8343], ["B", "2a", 0.4963, 0.1469, 0.3625], ["B", "2a", 0.9812, 0.3981, 0.4844], ["S", "2a", 0.3356, 0.3768, 0.4791], ["S", "2a", 0.4091, 0.0576, 0.0633], ["S", "2a", 0.8484, 0.1612, 0.345], ["S", "2a", 0.8825, 0.3887, 0.787], ["O", "2a", 0.1537, 0.4283, 0.4249], ["O", "2a", 0.2267, 0.0334, 0.0269], ["O", "2a", 0.337, 0.3234, 0.6378], ["O", "2a", 0.3569, 0.2535, 0.3618], ["O", "2a", 0.447, 0.0417, 0.241], ["O", "2a", 0.4553, 0.4888, 0.4472], ["O", "2a", 0.4813, 0.1877, 0.0062], ["O", "2a", 0.5162, 0.0706, 0.5121], ["O", "2a", 0.6611, 0.2197, 0.3347], ["O", "2a", 0.7122, 0.3375, 0.738], ["O", "2a", 0.8501, 0.0149, 0.3923], ["O", "2a", 0.8539, 0.4764, 0.3837], ["O", "2a", 0.9271, 0.1965, 0.2002], ["O", "2a", 0.9371, 0.2459, 0.4815], ["O", "2a", 0.9779, 0.4489, 0.647], ["O", "2a", 0.9967, 0.2917, 0.8718]], "relaxed_in": "r²SCAN", "starting_structure": "a calculated one from the Materials Project"}, "ground_state": {"method": "r²SCAN", "program": "dft", "energy_above_hull_meV_per_atom": 0, "magnetic_order": "none"}, "notes_on_the_results": {"notes": ["No polarisation or barrier is given. The reference is a non-polar structure halfway to the reversed crystal, but the electrons' state and its Berry phase couldn't be followed smoothly to it. Each atom is taken straight to a nearby place of its kind in the reversed copy, so routes on which a group turns far, and most on which layers slide, aren't tried.", "Relaxed with its symmetry held, the reference has space group P2_1/c, and came out 22.2 meV per atom above the crystal.", "With its own axes and origin, it has a = 7.841 Å, b = 9.613 Å, c = 8.405 Å and beta = 91.64°, with Li at 4e (0.1632, 0.1129, 0.4394), B at 4e (0.3481, 0.6223, 0.4139), S at 4e (0.2326, 0.6761, 0.1085), S at 4e (0.2983, 0.1046, 0.0914), O at 4e (0.0622, 0.7171, 0.0624), O at 4e (0.197, 0.0653, 0.2232), O at 4e (0.2523, 0.696, 0.2886), O at 4e (0.255, 0.0058, 0.9525), O at 4e (0.2832, 0.2437, 0.0344), O at 4e (0.2825, 0.5385, 0.0631), O at 4e (0.3642, 0.7169, 0.5508) and O at 4e (0.4843, 0.076, 0.1413).", "This reference did relax, but we give no depth for the polar well where a calculation on its route failed or is in doubt.", "The search went on to far references, which take a large shear, or a shift of over 1.2 Å for some atom or 0.56 Å as a root mean square, but any that DFT was given couldn't be relaxed, or changed too far as it relaxed."]}, "run_times": {"this_property": ["r²SCAN relaxation, 5 runs (48 atoms): from 14 s (3×3×3 k-mesh, 2 steps) to 3.3 min (16 k-points, 23 steps) on 16 vCPUs (Intel Xeon), summing to 6.5 min.", "r²SCAN single point, 3 runs (48 atoms, 72 k-points): 36 to 59 s each on 16 vCPUs (Intel Xeon), summing to 2.4 min.", "r²SCAN single point with band energies, 2 runs (48 atoms, 16 k-points): 16 s (bands at 5 k-points) and 70 s (bands at 68 k-points) on 16 vCPUs (Intel Xeon).", "r²SCAN single point with Berry-phase polarisation, 14 runs (48 atoms, 36 k-points): 12 to 33 s each on 16 vCPUs, summing to 5.5 min.", "The learned potential PET-OMat, screening of polarisation-switching paths (48 atoms, 4 paths): 2.3 min on 4 vCPUs (AMD EPYC).", "r²SCAN relaxation, unconverged (48 atoms, 16 k-points, 30 steps): 3.1 min on 16 vCPUs (Intel Xeon).", "Together these used 5.2 vCPU-hours."]}}